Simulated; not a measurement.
{"formula": "TlIn2NpBr6", "space_group": "R3", "property": "relaxed structure and formation energy", "method": {"name": "r²SCAN+rVV10", "program": "dft", "known_error": "On compounds of Pa to Cm in our tests, with or without rVV10, it missed over 50 measured formation enthalpies by 0.07 to 0.08 eV per atom and 147 volumes by 2.2% on average."}, "notes": ["A learned potential took the relaxation's first steps, and DFT finished it. No distortion of lower symmetry was looked for, except any that an order of spins or orbitals brings, so the crystal may be unstable against one.", "The values with spin–orbit coupling rest on a further run, with no atom moved and the spins started along c. All the others leave it out. With Pa to Cm we haven't tested the coupling's effect on the formation energy against measurement, and it can differ much between functionals and between programs.", "The hull is built from a list of measured and predicted phases of these elements, in the same method. Most of those were relaxed by a learned potential and then loosely by DFT, which in a few left the potential's cell as it was.", "In our tests the cohesive energies of Th to Cm missed by up to 1 eV per atom.", "Without spin–orbit coupling, which lowers free atoms of Tl, Pb, Bi and Po, the cohesive energy is too high.", "A label such as In1 counts that element's sites, in the structure's order.", "The formation energy is relative to hcp Tl, fcc In, α-Np and solid Br₂.", "Our list of phases has no other structure of this formula, so none was compared.", "A partly filled 5f shell has several states in r²SCAN, and a calculation can end in one that is up to 0.1 eV per atom above the lowest, with another gap and another ranking of the magnetic orders.", "The moments on neptunium are the spins alone, without the orbital moment, which opposes the spin and is usually as large or larger. The real moments on neptunium, and their order, may be quite different, or they may vanish.", "Neptunium has no stable isotope, so this crystal is radioactive.", "With spin–orbit coupling a gap in r²SCAN+rVV10 is usually too narrow, so it needn't be nearer the real one than the gap without.", "r²SCAN+rVV10 can choose the wrong magnetic order, or give one to a crystal that really has none."], "caution": "Some of these results are doubtful; see the notes after them.", "values": {"formation_energy_eV_per_atom": -1.201, "energy_above_hull_meV_per_atom": 81, "cohesive_energy_eV_per_atom": 3.35, "band_gap_eV": 1.87, "gap_is_direct": false, "least_direct_gap_eV": 1.92, "density_g_per_cm3": 5.35, "volume_Å3_per_atom": 35.68, "magnetic_order": "ferromagnetic", "kind_of_order_is_decided_in_this_method": false, "net_moment_μB_per_formula_unit": 4.0, "formation_energy_with_spin_orbit_eV_per_atom": -1.156, "band_gap_with_spin_orbit_eV": 1.7, "dimensions_of_bonding": 3, "is_polar": true, "nearest_neighbours_Å": {"Np–Br": 2.88, "In–Br": 3.13, "Tl–Br": 3.21}, "neighbours": {"Tl": "6 Br (3 at 3.21 and 3 at 3.37 Å)", "In1": "6 Br (3 at 3.30 and 3 at 3.31 Å)", "In2": "6 Br (3 at 3.13 and 3 at 3.39 Å)", "Np": "6 Br (3 at 2.88 and 3 at 2.91 Å) [NpBr₆ octahedron, angles 80 to 101°]", "Br1": "1 Np at 2.91 Å, 2 In at 3.13 and 3.30 Å and 1 Tl at 3.21 Å", "Br2": "1 Np at 2.88 Å, 2 In at 3.31 and 3.39 Å and 1 Tl at 3.37 Å"}, "lowest_mixture_of_other_formulas": [{"formula": "In2NpBr5", "space_group": "Pnma", "share_of_atoms": 0.4, "formation_energy_eV_per_atom": -1.352, "structure_is_from": "Alexandria"}, {"formula": "Tl2NpBr5", "space_group": "Pnma", "share_of_atoms": 0.4, "formation_energy_eV_per_atom": -1.484, "structure_is_by_analogy": true}, {"formula": "InBr", "space_group": "Cmcm", "share_of_atoms": 0.2, "formation_energy_eV_per_atom": -0.741, "structure_is_from": "the Materials Project"}], "energy_above_that_mixture_meV_per_atom": 81}, "structure": {"cell": {"a": 8.341, "c": 17.766}, "sites": [["Tl", "3a", 0, 0, 0], ["In", "3a", 0, 0, 0.2468], ["In", "3a", 0, 0, 0.7715], ["Np", "3a", 0, 0, 0.5341], ["Br", "9b", -0.0076, 0.7373, 0.6439], ["Br", "9b", 0.0686, 0.3302, 0.126]], "relaxed_in": "r²SCAN+rVV10", "before_relaxation": {"source": "a calculated one from the Alexandria database", "space_group": "R3", "cell": {"a": 8.161, "c": 21.328}, "sites": [["Tl", "3a", 0, 0, 0], ["In", "3a", 0, 0, 0.2014], ["In", "3a", 0, 0, 0.7092], ["Np", "3a", 0, 0, 0.5091], ["Br", "9b", 0.0075, 0.7286, 0.597], ["Br", "9b", 0.0612, 0.3476, 0.1036]]}}, "notes_on_the_results": {"notes": ["The crystal's relaxation moved far from the starting structure.", "Through its 6 Br, Tl shares a face with 1 In, edges with 3 In, and corners with 3 In and 6 Np. Through its 6 Br, In1 shares a face with 1 Tl, edges with 3 Np, and corners with 3 Tl and 6 In (In–Br–In 109 to 133°). Through its 6 Br, In2 shares a face with 1 Np, edges with 3 Tl, and corners with 6 In (In–Br–In 109 to 133°) and 3 Np. Through its 6 Br, Np shares a face with 1 In, edges with 3 In, and corners with 6 Tl and 3 In.", "The magnetic order is undecided, since the lowest states are too close to rank with confidence. The spins lie 7.6 Å or more apart and hardly couple, so they would be paramagnetic at all but the lowest temperatures.", "The band gap is indirect, from Γ to the zone-boundary point k = (0.5, 0, 0.5). Both edges of the gap belong to the majority spin. The least direct gap within one spin lies at the zone-boundary point k = (0, 0, 1.5). r²SCAN puts the filled 5f levels of neptunium too high and the empty ones too low, so the real gap may be much wider than r²SCAN's, as it was by 1.5 to 2 eV in our tests of three dioxides. Here k is in the reciprocal axes of the conventional cell."]}, "run_times": {"relaxation_and_ground_state": ["The learned potential PET-OMat, first guess at the structure, which DFT may not use (10 atoms): 7 s on 4 vCPUs (Intel Xeon).", "r²SCAN+rVV10 single point, 3 runs (10 atoms, spin-polarised): from 60 s (3×3×3 k-mesh, light settings) to 2.7 min (3×3×3 k-mesh) on 4 vCPUs (Intel Xeon), summing to 4.7 min.", "r²SCAN+rVV10 single point, 7 runs (spin-polarised, light settings): from 22 s (10 atoms, 4×4×4 k-mesh) to 97 s (20 atoms, 32 k-points) on 16 vCPUs (Intel Xeon), summing to 5.6 min.", "r²SCAN+rVV10 relaxation, 4 runs (10 atoms, spin-polarised): from 56 s (3×3×3 k-mesh, 2 steps) to 4.4 min (3×3×3 k-mesh, 17 steps) on 16 vCPUs, summing to 9.2 min.", "r²SCAN+rVV10 relaxation (20 atoms, 81 k-points, spin-polarised, 2 steps): 6.3 min on 32 vCPUs (Intel Xeon).", "r²SCAN+rVV10 relaxation, with its SCF unconverged (20 atoms, 81 k-points, spin-polarised): 4.0 min on 16 vCPUs (AMD EPYC).", "r²SCAN+rVV10 single point with band energies, 2 runs (10 atoms, 162 k-points, spin-polarised): 96 s (bands at 65 k-points) and 2.2 min (bands at 48 k-points) on 16 vCPUs (Intel Xeon).", "r²SCAN+rVV10 single point with band energies (10 atoms, 3×3×3 k-mesh, bands at 13 k-points, spin-polarised): 3.0 min on 4 vCPUs (Intel Xeon).", "r²SCAN+rVV10+SOC single point with band energies, 2 runs (10 atoms, 3×3×3 k-mesh): 1.9 min (bands at 13 k-points) and 4.7 min (with a search for the band edges over many further k-points) on 16 vCPUs.", "Together these used 12 vCPU-hours."]}}